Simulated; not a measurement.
{"formula": "KMgPaTe3", "space_group": "P2_1/m", "property": "Bader charges", "method": {"name": "r²SCAN+rVV10, with Bader's analysis of the density", "program": "our DFT code", "known_error": "In our tests on over 100 crystals, our DFT code's and VASP's mean charges of an element differed by 0.01 e in the median, and by about 0.3 e at most, in perchlorates, where our DFT code's match a calculation with all the electrons."}, "notes": ["Sites are numbered by element in the order of the structure's list, and are given only where an element's atoms differ by 0.05 e or more.", "A Bader charge is not an oxidation state: in a salt it's usually smaller, and in an alloy it also counts how the atoms share the space.", "Our own script averages the atoms' charges, and gives any maximum of the density on a bond between two like atoms of a non-metal or metalloid to those atoms.", "The remaining notes are on the crystal's structure and ground state.", "A partly filled 5f shell has several states in r²SCAN, and a calculation can end in one that is up to 0.1 eV per atom above the lowest, with another gap and another ranking of the magnetic orders.", "Spin–orbit coupling, which is left out, splits the 5f bands of protactinium, and may change the band gap markedly.", "r²SCAN+rVV10 can choose the wrong magnetic order, or give one to a crystal that really has none."], "caution": "The crystal's structure or ground state is in some doubt; see the notes after the results.", "values": {"mean_charges_e": {"K": 0.81, "Mg": 1.59, "Pa": 1.57, "Te": -1.33}, "charges_of_unlike_sites_e": {"Te1": -1.31, "Te2": -1.12, "Te3": -1.54}, "mean_basin_volumes_Å3": {"K": 22.7, "Mg": 6.9, "Pa": 25.4, "Te": 50.3}}, "structure": {"cell": {"a": 9.618, "b": 4.428, "c": 10.421, "beta": 108.53}, "sites": [["K", "2e", 0.1923, 0.25, 0.2395], ["Mg", "2e", 0.0878, 0.25, 0.6106], ["Pa", "2e", 0.6396, 0.25, 0.1162], ["Te", "2e", 0.1208, 0.25, 0.8803], ["Te", "2e", 0.5473, 0.25, 0.8043], ["Te", "2e", 0.782, 0.25, 0.4643]], "relaxed_in": "r²SCAN+rVV10", "starting_structure": "a calculated one from the Alexandria database"}, "ground_state": {"method": "r²SCAN+rVV10", "program": "our DFT code", "energy_above_hull_meV_per_atom": null, "magnetic_order": "antiferromagnetic", "kind_of_order_is_decided_in_this_method": false}, "notes_on_the_results": {"notes": ["The basins leave out 2% of the cell, where the density is under 0.001 electrons per bohr³.", "The remaining notes are on the crystal's structure and ground state.", "The ground state's moments on protactinium are the spins alone, without the orbital moments that spin–orbit coupling brings. The real moments on protactinium, and their order, may be quite different, or they may vanish.", "The magnetic order is undecided, since the lowest states are too close to rank with confidence.", "An order of the f orbitals shifts atoms by up to 0.02 Å, which is averaged out in the structure that is given.", "In r²SCAN+rVV10, a gap as narrow as this crystal's is often half the real one, or less.", "The f electrons can settle in several states here, and a plain start needn't reach the lowest. So after a first relaxation and search of the magnetic orders, our DFT code searched for it, on coarse settings and with no symmetry imposed. The r²SCAN+rVV10 structure and order were then found again, starting from that search's orbitals, which may have less symmetry than the structure that is given. A lower state may still exist, as in a larger cell. The crystal isn't compared with competing phases, since their orbitals weren't searched in that way. The ground state wasn't run with spin–orbit coupling, since such a run can't be started from chosen orbitals here."]}, "run_times": {"this_property": ["Our DFT code, r²SCAN+rVV10 single point with Bader charges (24 atoms, 56 k-points, spin-polarised): 12 min on 16 vCPUs (Intel Xeon)."]}}